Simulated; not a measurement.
{"formula": "Ca2ZnO3", "space_group": "Immm", "property": "Bader charges", "method": {"name": "r²SCAN, with Bader's analysis of the density", "program": "our DFT code", "known_error": "In our tests on over 100 crystals, our DFT code's and VASP's mean charges of an element differed by 0.01 e in the median, and by about 0.3 e at most, in perchlorates, where our DFT code's match a calculation with all the electrons."}, "notes": ["A Bader charge is not an oxidation state: in a salt it's usually smaller, and in an alloy it also counts how the atoms share the space.", "Our own script averages the atoms' charges, and gives any maximum of the density on a bond between two like atoms of a non-metal or metalloid to those atoms.", "The remaining notes are on the crystal's structure and ground state.", "The gap in r²SCAN is typically 20 to 30% too narrow, by our tests."], "values": {"mean_charges_e": {"Ca": 1.52, "Zn": 1.25, "O": -1.43}, "mean_basin_volumes_Å3": {"Ca": 11.1, "Zn": 10.2, "O": 14.0}}, "structure": {"cell": {"a": 3.251, "b": 4.703, "c": 9.702}, "sites": [["Ca", "4i", 0, 0, 0.3353], ["Zn", "2a", 0, 0, 0], ["O", "2d", 0.5, 0, 0.5], ["O", "4j", 0.5, 0, 0.1529]], "relaxed_in": "r²SCAN", "starting_structure": "a calculated one from the Alexandria database"}, "ground_state": {"method": "r²SCAN", "program": "our DFT code", "energy_above_hull_meV_per_atom": 90, "magnetic_order": "none"}, "notes_on_the_results": {"notes": ["The remaining notes are on the crystal's structure and ground state.", "The crystal's relaxation began in space group C2/m with 6 atoms in the primitive cell, and ended within 0.03 Å of the higher symmetry of space group Immm."]}, "run_times": {"this_property": ["Our DFT code, r²SCAN single point with Bader charges (6 atoms, 480 k-points): 12 s on 4 vCPUs (AMD EPYC)."]}}